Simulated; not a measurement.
{"property": "energy of a planar fault", "host": "Ru", "host_structure": "fcc", "fault": "intrinsic stacking fault on (1 1 1)", "series": ["The intrinsic stacking fault on (1 1 1) in fcc crystals", "Planar faults in fcc Ru"], "definition": "The energy is the excess over the perfect crystal, for each unit of the fault's area. A negative energy means that the faulted crystal lies below the perfect one.", "method": "r²SCAN, with plane waves and PAW, in a periodic cell of 11 atoms with no vacuum, and one fault in its 24 Å. The stacking defines the structure, so none was searched for. The atoms and the cell relaxed along the normal, keeping the threefold symmetry. The plane waves faded out smoothly about a cutoff of 450 eV, with Gaussian smearing of 0.2 eV, and energies are taken to zero width. It was relaxed on 23×23×3 k-points, and its energy is on 41×41×5. The DFT code's search for lower electronic states ran on each final structure, and included magnetic ones. PBEsol, RPBE and LDA repeated it as single points on r²SCAN's structures, at 360, 360 and 360 eV. The structures were scaled by 0.996 for PBEsol, 1.012 for RPBE and 0.990 for LDA, which brings the pure host to that functional's own volume. There is no spin–orbit coupling, and no vibration or temperature. Neighbours are listed out to 3.27 Å, or to 1.22 times the nearest one's distance if that is more.", "known_errors": "Against measured intrinsic faults in eight fcc metals, three of them from compilations, the median error was 7% (11 mJ/m²) in r²SCAN, 9% in PBEsol and 21% in RPBE. Other stackings weren't checked, nor any hcp metal but Co. Cells half as long again moved 14 faults' energies by 1.2 mJ/m² (0.5%) on average, and at most by 9 (2.5%). A metal's expansion is an estimate, corrected by the finer mesh's stress and a guessed stiffness, and can differ by 0.05 Å from its relaxed structure's.", "fault_energy_mJ_per_m2": {"r2SCAN": -611, "PBEsol": -586, "RPBE": -535, "LDA": -602}, "agreement": "The methods agree on the sign. They span 76, or 13% of their mean size.", "at_the_fault_r2SCAN": {"energy_for_each_cell_of_the_plane_meV": -236.6, "area_of_that_cell_ang2": 6.21, "on_the_coarser_mesh_mJ_per_m2": -595, "expansion_along_the_normal_ang": -0.1, "before_relaxing_mJ_per_m2": -502, "layers_by_cubic_or_hexagonal_stacking": "ccccchhcccc", "nearest_inequivalent_atoms": [{"element": "Ru", "height_ang": -5.42, "stacking": "cubic", "neighbours_ang": "3 Ru at 2.666, 6 Ru at 2.677, 3 Ru at 2.695", "bader_charge_e": 0.0}, {"element": "Ru", "height_ang": -3.22, "stacking": "cubic", "neighbours_ang": "3 Ru at 2.658, 6 Ru at 2.677, 3 Ru at 2.695", "bader_charge_e": -0.01}, {"element": "Ru", "height_ang": -1.05, "stacking": "hexagonal", "neighbours_ang": "3 Ru at 2.613, 3 Ru at 2.658, 6 Ru at 2.677", "bader_charge_e": 0.01}]}, "perfect_crystal_r2SCAN": {"space_group": "Fm-3m (225)", "unstrained_cell_to_which_the_indices_refer": {"a_ang": 3.786, "b_ang": 3.786, "c_ang": 3.786, "alpha": 90.0, "beta": 90.0, "gamma": 90.0}, "bulk_modulus_at_fixed_shape_and_sites_GPa": 332, "atoms": [{"element": "Ru", "neighbours_ang": "12 Ru at 2.677", "bader_charge_e": 0.0}]}, "structure_r2SCAN": {"space_group": "P-3m1 (164)", "cell_ang": [[2.677, 0.0, 0.0], [1.338, 2.318, 0.0], [0.0, 0.0, 23.945]], "atoms_ang": ["Ru 0.000 0.000 0.044", "Ru 2.677 1.545 2.228", "Ru 1.338 0.773 4.420", "Ru 0.000 0.000 6.592", "Ru 2.677 1.545 8.800", "Ru 1.338 0.773 10.963", "Ru 2.677 1.545 13.070", "Ru 1.338 0.773 15.233", "Ru 0.000 0.000 17.441", "Ru 2.677 1.545 19.613", "Ru 1.338 0.773 21.805"]}, "run_times": ["r²SCAN relaxation of the perfect crystal, in the DFT code (1 atoms): 14 s on 8 vCPUs (AMD EPYC).", "r²SCAN relaxation of a fault, with single points of it and of the perfect crystal, in the DFT code (11 atoms): 246 s on 16 vCPUs (AMD EPYC).", "PBEsol search for the perfect crystal's volume, in the DFT code (1 atoms): 8 s on 8 vCPUs (AMD EPYC).", "PBEsol single points on r²SCAN's structures, in the DFT code (11 atoms): 88 s on 16 vCPUs (AMD EPYC).", "RPBE search for the perfect crystal's volume, in the DFT code (1 atoms): 7 s on 8 vCPUs (AMD EPYC).", "RPBE single points on r²SCAN's structures, in the DFT code (11 atoms): 88 s on 16 vCPUs (AMD EPYC).", "LDA search for the perfect crystal's volume, in the DFT code (1 atoms): 4 s on 8 vCPUs (AMD EPYC).", "LDA single points on r²SCAN's structures, in the DFT code (11 atoms): 83 s on 16 vCPUs (AMD EPYC)."]}